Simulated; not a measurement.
{"formula": "FeRh5Zn2", "space_group": "I4/mmm", "property": "plasma frequency and Fermi velocity", "method": {"name": "r²SCAN", "program": "The DFT code and BoltzTraP2 26.3.1", "known_error": "In our tests on 28 metals, its plasma frequencies missed the measured ones by 13% in the median and were mostly too high, most of all in the magnets Fe and FeSn, at 1.7 and 2.6 times the measured."}, "notes": ["BoltzTraP2 interpolated the bands from 255 irreducible k-points. The sums over the Fermi surface are at 300 K, without spin–orbit coupling. The plasma frequency is Drude's, unscreened. All electrons are taken to have one mean free path λ, which isn't calculated. Correlations that make electrons heavier are left out.", "These are the figures of the magnetic order that is given, and can change much with that order.", "The remaining notes are on the crystal's structure and ground state.", "r²SCAN puts the magnetic metals Cr, Fe and Co too low in energy beside many of their compounds, so one that has been made can seem unstable, most of all where that element is among its competing phases.", "r²SCAN can give a metal moments that are too large, or that the real one lacks, and can choose the wrong order."], "values": {"plasma_frequency_eV": 3.73, "rms_fermi_velocity_1e5_m_per_s": 3.58, "resistivity_times_mean_free_path_1e-16_ohm_m2": 14.1, "lowest_plasma_frequency_eV": 2.33, "highest_plasma_frequency_eV": 4.26, "resistivity_times_mean_free_path_along_best_axis_1e-16_ohm_m2": 11.1, "resistivity_times_mean_free_path_along_worst_axis_1e-16_ohm_m2": 29.5}, "structure": {"cell": {"a": 3.892, "c": 14.198}, "sites": [["Fe", "2a", 0, 0, 0], ["Rh", "2b", 0, 0, 0.5], ["Rh", "8g", 0, 0.5, 0.1259], ["Zn", "4e", 0, 0, 0.2492]], "relaxed_in": "r²SCAN", "starting_structure": "a calculated one from the Alexandria database"}, "ground_state": {"method": "r²SCAN", "program": "dft", "energy_above_hull_meV_per_atom": 74, "magnetic_order": "antiferromagnetic"}, "notes_on_the_results": {"notes": ["The plasma frequency is 4.26 eV in the ab plane and 2.33 along c, with a root mean square of 3.73. On their own k-mesh, these sums have 0.56 states per eV and atom at the Fermi level.", "The resistivity times λ is 11.1 × 10⁻¹⁶ Ω m² in the ab plane and 29.5 along c, with a harmonic mean of 14.1."]}, "run_times": {"this_property": ["r²SCAN single point with band energies, 5 runs (16 atoms, 400 k-points, spin-polarised): from 23 s (bands at 110 k-points) to 75 s (bands at 320 k-points) on 16 vCPUs (AMD EPYC), summing to 3.7 min.", "BoltzTraP2, band interpolation and Boltzmann transport, 3 runs (16 atoms): from 6 s (36 bands, 45 irreducible k-points) to 9 s (38 bands, 255 irreducible k-points) on 4 vCPUs (AMD EPYC), summing to 21 s.", "Together these used 61 vCPU-minutes."]}}